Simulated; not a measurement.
{"formula": "ScNbO4", "space_group": "P2/c", "property": "point defect", "of": {"defect": "F on O's site", "site": ["O", "4g", 0.2815, 0.3937, 0.0621]}, "method": {"name": "r²SCAN supercell at one k-point, searched from several starting structures in PBEsol, relaxed in VASP, given its energies by single points in our DFT code, corrected for its size, and set against HSE06's band edges, with VASP's changes of energy in a larger supercell of 240 atoms", "program": "VASP 6.6.1 for the supercells' structures, with our DFT code for their energies, our DFT code for the band edges and the permittivity, and pydefect 0.10.1 for the correction", "known_error": "Twenty donors' levels were 0.15 eV from measured ones on average, but the seven deeper than 0.1 eV were 0.4 off and the worst 1.4; formation energies were 0.5 eV off for Schottky and Frenkel pairs, nearly all in halides, and a like calculation of neutral oxygen vacancies was 0.8 eV off; those tests had no larger supercell. All those tests but the oxygen vacancies' had VASP's energies for the supercells, and not our DFT code's. The cells weren't relaxed again in our DFT code, which would usually change the energies only slightly. A capture's relaxation and emission peak are more sensitive to that."}, "notes": ["The remaining notes are on the crystal's structure and ground state.", "In a wide-gap oxide of Ti, V, Nb, Ta, Mo or W, the gap in r²SCAN is typically 0 to 15% below the measured edge of absorption, by our tests."], "caution": "Some of these results are doubtful; see the notes after them.", "values": {"host_band_gap_eV": 5.13, "stable_charges": [1, 0, -1], "further_charges_may_be_stable": true, "transition_levels": [{"charges": "+1/0", "above_valence_band_eV": 4.35, "below_conduction_band_eV": 0.78, "kind": "electron localised at the defect"}, {"charges": "0/-1", "above_valence_band_eV": null, "below_conduction_band_eV": null}], "formation_energy_with_fermi_level_at_valence_band_top_eV": {"+1": -3.55, "0": 0.79, "-1": 5.71}, "formation_energy_with_fermi_level_in_mid_gap_eV": -0.99, "growth_for_these_energies": {"favours_the_defect": "most", "chemical_potentials_from_elements_at_0_K_eV": {"F": -4.23, "O": -3.73}, "in_equilibrium_with": ["solid ScF₃ from the Materials Project", "solid ScNb₃O₆ from our own calculations"]}, "unpaired_electrons": {"+1": 0, "0": 1, "-1": null}, "capture_of_a_carrier": {"charge_before": 0, "captures": "hole", "zero_phonon_line_eV": 4.35, "relaxation_energy_eV": 0.92, "mean_phonon_energy_meV": 81, "huang_rhys_factor": 11.3, "classical_barrier_to_nonradiative_capture_eV": 3.19, "emission_peak_if_radiative_eV": 3.43, "emission_width_at_300_K_eV": 0.67}}, "structure": {"cell": {"a": 4.821, "b": 5.689, "c": 5.093, "beta": 91.08}, "sites": [["Sc", "2e", 0, 0.1824, 0.25], ["Nb", "2f", 0.5, 0.6838, 0.25], ["O", "4g", 0.236, 0.1144, 0.5928], ["O", "4g", 0.2815, 0.3937, 0.0621]], "relaxed_in": "r²SCAN", "starting_structure": "a calculated one from the Materials Project"}, "ground_state": {"method": "r²SCAN", "program": "our DFT code", "energy_above_hull_meV_per_atom": 0, "magnetic_order": "none"}, "notes_on_the_results": {"notes": ["Charges from +1 to −3 were calculated, in a supercell of 96 atoms whose images lie 11.2 Å apart. There, at one mean-value k-point, away from Γ, VASP relaxed 33 defect structures with PBEsol, and then, with r²SCAN, the best at each charge that the defect held. A relaxation stops, often at its first step in the second functional, once it is predicted to gain under 4 meV more in the first or 8 meV in the second, and that gain is counted. One that runs out of steps may have up to 50 meV left. The size correction (after Kumagai and Oba) uses a static permittivity of 19 to 32 by axis. Each of two sites of O had its own search through the charges. The numbers here are for the site O2, on which the defect costs least in r²SCAN, to within 0.05 eV, at a charge of 0.", "Aligned by the mean electrostatic potential, HSE06's valence-band top lies 0.71 eV below r²SCAN's, and its conduction-band bottom 0.47 eV above r²SCAN's, whose gap is 3.95 eV with the supercell's settings. Unless it is said below, a deep level stays put while those edges move, so its depth changes by that edge's shift.", "The formation energies and levels are from single points in our DFT code with r²SCAN, at the same k-point, on the structures that VASP relaxed: the perfect cell's and the defect's at charges of +1, 0, −1, −2 and −3, and also as the trapped electron distorts it. The elements' energies are our DFT code's too, as the chemical potentials are. The structures, the spins, the orbitals that decide which states count, the changes in the larger supercell and the relaxation that follows a capture are VASP's. So are r²SCAN's own gap and band edges above, and the energy by which the perfect crystal traps a carrier, which therefore compares only roughly with the energies here. Any other structure's energy is VASP's, plus the two codes' difference at the nearest of those charges.", "With r²SCAN, VASP also relaxed the states that are stable or nearly so in a larger supercell, of 240 atoms whose images lie 15.4 Å apart, and corrected them likewise. That changed their energies by −0.01 eV at +1, 0.00 eV at 0, −0.01 eV at 0 with the electron trapped, +0.10 eV at −1 and +0.25 eV at −3. The results include those changes, while the structures, the relaxation that follows a capture and any other state's energy are the first cell's. Counting from the valence-band top, the first cell alone gave (+1/0) at 4.35 eV; (0/−1) unsettled at 4.81 eV.", "At the level (+1/0) the electron is localised on a single Nb (one with 1 F and 5 O neighbours). Its energy is taken from the orbital that it fills, in the distorted cell with that orbital empty, since r²SCAN would spread it out, and moves with the conduction-band bottom from r²SCAN to HSE06. The level (0/−1) isn't settled, since if the localised electron comes out too deep, it comes out too near the conduction band. The crossing (+1/−1) doesn't depend on that, and lies 4.63 eV above the valence-band top.", "At a charge of +1, it has 1 Sc at 2.11 Å, 2 Nb at 2.19 to 2.35 Å and 1 O at 2.54 Å, where O had 2 Nb at 1.97 to 2.17 Å, 1 Sc at 2.06 Å and 1 O at 2.52 Å. At a charge of −1, it has 1 Sc at 2.08 Å and 2 Nb at 2.29 Å, where O had 2 Nb at 1.97 to 2.17 Å and 1 Sc at 2.06 Å. At a charge of 0 the defect has the localised electron. 77% of its orbital is on one Nb. The Nb's 5 bonds to O, of 1.89 to 2.14 Å, lengthen by between 0.01 and 0.12 Å, and its bond to F, of 2.19 Å, lengthens by 0.03 Å.", "At a charge of 0 the defect can capture a hole from the valence-band top, which frees 4.35 eV. The atoms then move, by 1.6 amu^½ Å in mass-weighted distance, and give 0.92 eV to phonons, so the emission peaks at 3.43 eV. Of that relaxation, 0.29 eV is the correction for the cell's size, mostly for the ions' polarisation beyond it. The motion and its forces are only those within the cell. By the forces that set off that motion, the phonons' mean energy is 81 meV, and so the Huang–Rhys factor is 11. That makes the band 0.64 eV wide at half its height in the cold, and 0.67 eV at 300 K. The two states' parabolas cross 3.2 eV up, which is the classical barrier to capture without light. Any error in HSE06's gap passes into these energies. Stiff modes rule the phonons' mean energy, so the Huang–Rhys factor is a lower bound. The hole is taken from its band's edge, though by this method it first traps itself in this crystal, by 0.57 eV, which would lower the zero-phonon line by as much. In our tests in GaN, this method's emission peaks were 0.15 to 0.9 eV too low.", "The spin isn't settled, since in the first supercell, with two unpaired electrons the charge of −1 lies only about 0.15 eV higher than with none.", "The levels on the other site are only for information, and are from r²SCAN's energies in the first supercell, counted from HSE06's valence-band top. On O1 it costs 0.11 eV more in mid-gap, and has (+1/0) at 4.36 eV; (0/−1) at 4.42 eV.", "These further numbers aren't settled. A state at a charge of −2 isn't counted, since this method can't put a further, loosely held electron on the same footing as the trapped first one. If it is counted, then by r²SCAN's own states, at +1, 0, −1, −2 and −3, without the trapped one, (−1/−2) lies 0.14 eV below the conduction-band bottom. A carrier in a wide orbital is counted from its band edge there, and moves with it from r²SCAN to HSE06. The energy of so spread an electron depends on the cell. At its one k-point, the perfect crystal's lowest empty level lies 0.03 eV above the conduction-band bottom.", "By this method an electron also traps itself in the perfect crystal, by 0.40 eV, so no more than the rest of its depth binds it to the defect.", "These numbers aren't settled, and are only for information. Counted from the valence-band top, the runs put the level (0/−1) at 4.92 eV.", "F₂ and O₂ are taken as no richer than at 1000 K and 1 bar, and all else is at 0 K. With the Fermi level less than 3.55 eV above the valence-band top its energy is below zero, so it would form until it had pushed the Fermi level back.", "The charge 0 is stable by only 0.28 eV, which is within this method's error, so it may not be stable at all. Each charge's spin was chosen at a k-point that splits degenerate levels, and in PBEsol unless another came close there, so a higher one may be the true one. Only the nearest neighbours are listed, so longer bonds may be left out. An element's sites are numbered in the order in which the structure lists them. In such a compound of Nb, HSE06's gap may be too wide as well as too narrow, and the levels' depths err with it. The edges' error also passes into the formation energies of charged states, and of those with a shallow or localised carrier."]}, "run_times": {"this_property": ["Our DFT code, r²SCAN single point, 8 runs: from 7 s (12 atoms, 72 k-points) to 88 s (96 atoms, 1 k-point, spin-polarised) on 4 vCPUs, summing to 7.2 min.", "Our DFT code, HSE06 single point with band energies (12 atoms, 40 k-points, bands at 12 k-points): 70 s on 16 vCPUs (AMD EPYC).", "Our DFT code, r²SCAN single point with band energies, 2 runs (12 atoms, 144 k-points): 11 s (bands at 4 k-points) and 25 s (bands at 18 k-points) on 4 vCPUs.", "Our DFT code, r²SCAN DFPT Γ-point phonons, permittivity and Born charges with their ground state (12 atoms, 72 k-points, further k-points of its own for the field's response): 17 s on 16 vCPUs (AMD EPYC).", "pydefect, finite-size charge corrections, 48 runs: 2 to 3 s each on 4 vCPUs, summing to 1.8 min.", "Its runs, timed or not, include those on the perfect crystal, and any on an element, but not those behind its hull of competing phases."]}}